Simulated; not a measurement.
{"formula": "BAs", "space_group": "F-43m", "property": "lattice thermal conductivity", "of": {"temperature_K": 600}, "method": {"name": "the phonons' Boltzmann equation with three-phonon, four-phonon and isotope scattering, and wave-like tunnelling between branches, on forces from r²SCAN", "program": "The DFT code, phono3py 4.13 and FourPhonon 1.3, with our own scripts for the force constants", "known_error": "In our test of r²SCAN near 300 K on 44 crystals that are bonded in three dimensions, it lay typically 13% above single crystals' measured values and 50% above polycrystals', and one in ten was off by a factor of 2."}, "notes": ["The conductivity is a mean over directions, for the perfect lattice as it is at 0 K, whether or not that survives to this temperature.", "The force constants were fitted to the forces in 76 randomly displaced supercells, with Born charges found by perturbation theory with r²SCAN.", "The strongest bonds set the cubic forces' share, which says little of a loosely held atom.", "The carriers' medians are weighted by the heat that each mode carries, and that of the free path needn't be the product of the other two. These medians follow whichever modes still carry the heat, so more scattering can raise them.", "Branches are counted from the lowest at each wavevector.", "The phonons' mesh has 9,261 wavevectors, and a listed mode's share of the heat is that of all its equivalent wavevectors together. The modes nearest Γ also stand for the longer waves that the mesh misses, so their shares, and those of the lowest frequencies, depend on the mesh. The four-phonon rates are sampled at random, so the lifetime and share of a mode that is scattered mostly that way can be far off.", "The grains' walls are taken to scatter every phonon.", "Wavevectors q are in the reciprocal axes of the conventional cell.", "The remaining notes are on the crystal's structure and ground state.", "The gap in r²SCAN is typically 20 to 30% too narrow, by our tests."], "structure": {"cell": {"a": 4.784}, "sites": [["B", "4a", 0, 0, 0], ["As", "4c", 0.25, 0.25, 0.25]], "relaxed_in": "r²SCAN", "starting_structure": "a measured one from the Crystallography Open Database"}, "values": {"conductivity_W_per_m_K": 420, "isotopically_pure_conductivity_W_per_m_K": 440, "conductivity_in_100_nm_grains_W_per_m_K": 93, "lattice_thermal_diffusivity_mm2_per_s": 150, "isochoric_heat_capacity_MJ_per_m3_K": 2.71, "heat_carriers": {"median_free_path_nm": 370, "median_speed_km_per_s": 3.7, "median_lifetime_ps": 81, "percent_of_heat_capacity_that_carries_half_the_heat": 11}, "frequency_below_which_heat_is_carried_cm-1": {"50%": 180, "90%": 250}, "percent_of_heat_by_frequency_cm-1": {"0 to 50": 4, "50 to 100": 4, "100 to 150": 19, "150 to 200": 38, "200 to 250": 25, "250 to 300": 10, "over 300": 1}, "percent_of_heat_by_branch": {"1": 27, "2": 42, "3": 30, "4": 0, "5": 0, "6": 0}, "modes_that_carry_the_most_heat": [{"branch": 1, "at": "q = (2/21, 2/21, 0)", "equivalent_wavevectors": 12, "frequency_cm-1": 42, "speed_km_per_s": 4.4, "lifetime_ps": 900, "percent_of_heat": 1.2}, {"branch": 3, "at": "q = (5/21, 1/7, 1/21)", "equivalent_wavevectors": 48, "frequency_cm-1": 146, "speed_km_per_s": 6.5, "lifetime_ps": 98, "percent_of_heat": 1.1}, {"branch": 3, "at": "q = (2/21, 0, 0)", "equivalent_wavevectors": 6, "frequency_cm-1": 49, "speed_km_per_s": 7.4, "lifetime_ps": 420, "percent_of_heat": 0.9}, {"branch": 1, "at": "q = (1/21, 1/21, 1/21)", "equivalent_wavevectors": 8, "frequency_cm-1": 28, "speed_km_per_s": 4.7, "lifetime_ps": 640, "percent_of_heat": 0.8}, {"branch": 2, "at": "q = (1/21, 1/21, 1/21)", "equivalent_wavevectors": 8, "frequency_cm-1": 28, "speed_km_per_s": 4.7, "lifetime_ps": 640, "percent_of_heat": 0.8}, {"branch": 3, "at": "q = (2/7, 4/21, 2/21)", "equivalent_wavevectors": 48, "frequency_cm-1": 181, "speed_km_per_s": 6.1, "lifetime_ps": 78, "percent_of_heat": 0.8}, {"branch": 3, "at": "q = (1/3, 1/7, 1/21)", "equivalent_wavevectors": 48, "frequency_cm-1": 179, "speed_km_per_s": 5.6, "lifetime_ps": 84, "percent_of_heat": 0.7}, {"branch": 3, "at": "q = (5/21, 1/21, 1/21)", "equivalent_wavevectors": 24, "frequency_cm-1": 127, "speed_km_per_s": 6.8, "lifetime_ps": 110, "percent_of_heat": 0.7}], "heat_capacity_weighted_anharmonic_linewidth_percent_of_frequency": 0.12, "cubic_forces_at_classical_thermal_displacements_percent_of_harmonic": 15, "four_phonon_percent_of_heat_carrying_phonons_scattering": 43, "tunnelling_percent_of_conductivity": 0}, "measured": ["The measured thermal conductivity of the lattice is 1320 W/(m K), at room temperature, by time-domain thermoreflectance, on a single crystal (Kim et al., Advanced Science, 2025).", "Defects scatter too, so a real sample's value tends to lie below a perfect crystal's."], "ground_state": {"method": "r²SCAN", "program": "dft", "energy_above_hull_meV_per_atom": 19, "magnetic_order": "none"}, "notes_on_the_results": {"notes": ["The conductivity would be 25% lower in the relaxation-time approximation.", "No value is given without four-phonon scattering, since it came out over three times as high or unphysical, as can happen where a mode has almost no three-phonon decay on the mesh.", "A separate calculation of its harmonic spectrum, by frozen waves, found no imaginary mode at its own wavevectors."]}, "run_times": {"this_property": ["Drawing of randomly displaced supercells: 1 s on 4 vCPUs (AMD EPYC).", "r²SCAN single point, 76 runs: from 4 s (18 atoms, 18 k-points) to 21 s (28 atoms, 18 k-points) on 4 vCPUs (AMD EPYC), summing to 14 min.", "r²SCAN single point, 4 runs (30 atoms): from 8 s (32 k-points) to 16 s (36 k-points) on 16 vCPUs, summing to 46 s.", "r²SCAN DFPT permittivity and Born charges with their ground state (2 atoms, 7×7×7 k-mesh, 8×8×8 k-mesh for the field's response in a reduced basis): 21 s on 4 vCPUs (Intel Xeon).", "phono3py and FourPhonon, phonon Boltzmann transport with three-phonon scattering and randomly sampled four-phonon processes, after a fit of force constants to given forces (2 atoms, 9,261 three-phonon q-points): 99 s on 16 vCPUs (AMD EPYC).", "Together these used 96 vCPU-minutes."]}}